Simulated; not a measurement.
{"formula": "Ca3Cu2O4Cl2", "space_group": "I4/mmm", "property": "lattice thermal conductivity", "of": {"temperature_K": 600}, "method": {"name": "the phonons' Boltzmann equation with three-phonon, four-phonon and isotope scattering but none by spins, and wave-like tunnelling between branches, on forces from r²SCAN", "program": "The DFT code, phono3py 4.13 and FourPhonon 1.3, with our own scripts for the force constants", "known_error": "In our tests near 300 K, some in PBEsol, crystals that were too anharmonic for this method or had imaginary modes came out at 0.3 to 4 times the measured value."}, "notes": ["The crystal is taken as perfectly ordered, and any mixing of its elements on one kind of site, as in a solid solution, would usually lower the conductivity, and greatly if their masses differ widely.", "An element's sites are numbered in the order in which the structure lists them.", "Wavevectors q are in the reciprocal axes of the conventional cell.", "The remaining notes are on the crystal's structure and ground state.", "r²SCAN can choose the wrong magnetic order, or give one to a crystal that really has none."], "caution": "Some of these results are doubtful; see the notes after them.", "values": {"conductivity_W_per_m_K": null}, "structure": {"cell": {"a": 3.841, "c": 21.506}, "sites": [["Ca", "2a", 0, 0, 0], ["Ca", "4e", 0, 0, 0.1457], ["Cu", "4e", 0, 0, 0.4293], ["O", "8g", 0, 0.5, 0.074], ["Cl", "4e", 0, 0, 0.2997]], "relaxed_in": "r²SCAN", "starting_structure": "a calculated one from the Materials Project"}, "ground_state": {"method": "r²SCAN", "program": "dft", "energy_above_hull_meV_per_atom": 0, "magnetic_order": "antiferromagnetic"}, "notes_on_the_results": {"notes": ["The conductivity isn't settled, since at 600 K the calculated widths of its phonons are on average 8.6% of their frequencies, and we trust this perturbation theory only up to 8%. The fitted force constants give no imaginary phonon.", "The solution itself came to 1.98 W/(m K), as a mean over directions. That and the figures below may be far off, and count as no values. In our tests, crystals that were too anharmonic mostly came out at 0.4 to 0.9 times their measured conductivities, but CuI at 4 times. The force constants were fitted to the forces in 42 randomly displaced supercells, with Born charges found by perturbation theory with PBEsol+U, on the crystal as relaxed in that, with a U of 7 eV on Cu.", "By direction, the solution came to 2.56 W/(m K) in the plane of a and b, and 0.83 along c.", "The forces are those of the antiferromagnetic state that was calculated, at 0 K. Its spins then have less symmetry than the crystal, so the fit averages the force constants over their domains, and misses the harmonic forces by 0.9%. Heat that the spins carry is left out, and so is their scattering of phonons. That scattering would lower the lattice's part, above all where the spins are disordered. In our test at 300 K, MnF₂, MnO and MnTe, and NiO and Fe₂O₃ with a U, came out at 0.7 to 1.4 times their measured conductivities, but Cr₂O₃ at 3.4 times.", "The heat capacity is 2.76 MJ/(m³ K). In displacements as large as classical thermal motion's, the cubic forces are 24% of the harmonic ones. The strongest bonds set that figure, which says little of a loosely held atom. Over all the modes, most of which carry little heat, the phonons' widths are on average 8.6% of their frequencies. Four-phonon collisions make 21% of the scattering of those that carry the heat.", "Half of the heat is carried by phonons below 114 cm⁻¹, and nine tenths below 506, in a spectrum that reaches 655. Half is carried by free paths of over 1.9 nm, in modes that hold 4.8% of the heat capacity. Half is carried by phonons that are faster than 3.0 km/s, and half by those that live longer than 0.84 ps. These medians follow whichever modes still carry the heat, so more scattering can raise them. Those figures are of the mean over directions. In the worst one, half of the heat is carried by modes that hold 1.0% of the heat capacity, and the carriers' velocities have a median component that way of 1.5 km/s, and their lifetimes a median of 1.1 ps. In the best, those are 2.8%, 2.5 km/s and 0.82 ps.", "By frequency, in steps of 100 cm⁻¹ from zero, the shares of the heat are 45, 25, 13, 5, 2 and 9%, with 1% above 600. By branch, counted from the lowest at each wavevector, the first 6 carry 12, 18, 15, 7, 6 and 3%, and the other 27 together 40%.", "These are the 8 modes with the largest shares of the heat on this mesh of 726 wavevectors, each with its number of equivalent wavevectors, its frequency, speed and lifetime, and their joint share: branch 2 at q = (1/11, 0, 1/3), ×8, 40 cm⁻¹, 4.3 km/s, 5.4 ps, 3.3%; branch 2 at q = (1/11, 0, 0), ×4, 37 cm⁻¹, 4.5 km/s, 7.7 ps, 3.3%; branch 3 at q = (1/11, 0, 1/3), ×8, 61 cm⁻¹, 6.6 km/s, 2.2 ps, 3.1%; branch 3 at q = (1/11, 0, 0), ×4, 57 cm⁻¹, 6.7 km/s, 3.1 ps, 2.9%; branch 3 at q = (1/11, 0, 2/3), ×8, 67 cm⁻¹, 6.3 km/s, 2.0 ps, 2.0%; branch 1 at q = (1/11, 0, 0), ×4, 24 cm⁻¹, 3.0 km/s, 6.3 ps, 1.2%; branch 2 at q = (1/11, 0, 2/3), ×8, 47 cm⁻¹, 4.0 km/s, 3.1 ps, 1.2%; branch 2 at q = (1/11, 1/11, 1/3), ×8, 46 cm⁻¹, 3.8 km/s, 2.5 ps, 1.0%. The modes nearest Γ also stand for the longer waves that the mesh misses, so their shares, and those of the lowest frequencies, depend on the mesh. The four-phonon rates are sampled at random, so the lifetime and share of a mode that is scattered mostly that way can be far off.", "It would be 27% higher without four-phonon scattering, the same with one isotope of each element, and 1% lower by relaxation times, which treat every collision as resisting the flow. Tunnelling between modes gives 26% of it, or 0.51 W/(m K), which is left out of the shares of the heat above. Our own correction for the longest sound waves, which phono3py's mesh samples poorly, gives 6% of the conductivity. In grains of 100 nm, whose walls scatter every phonon, it is 1.88 W/(m K), or 95% as much. That includes 0.51 W/(m K) of tunnelling, which was calculated again with the walls' scattering added to the modes' widths. Of the heat in those grains, tunnelling aside, half is carried below 118 cm⁻¹ and nine tenths below 513, and the lowest three branches carry 42%. With tunnelling, the conductivity within such a grain is 2.43 W/(m K) along a, 2.43 along b and 0.80 along c. Tunnelling isn't calculated again for the mean values without four-phonon scattering and with one isotope of each element, but is held at 0.51 W/(m K).", "By the fitted force constants, the lowest optical mode at Γ is 78 cm⁻¹, moving the atoms mostly perpendicular to c, with 38% of its kinetic energy on Ca (38% on Ca2), 35% on Cu, 16% on O and 10% on Cl; and the lowest mode of the waves that double the cell, at the zone-boundary point q = (0, 0, 1), is 37 cm⁻¹, moving the atoms mostly perpendicular to c, with 42% of its kinetic energy on Cu, 34% on Ca (19% on Ca2 and 14% on Ca1) and 20% on O. Under 40 cm⁻¹ the fit can be off by tens of cm⁻¹, and can hide a weak instability. A mode can be low because its atoms are heavy, so these shares needn't show which atom is held most loosely.", "At 600 K its phonons are strongly damped. Heat then also shifts their frequencies, which is left out, and can change the value by a third or more.", "A separate calculation of its harmonic spectrum, by frozen waves, found no imaginary mode at its own wavevectors.", "The remaining notes are on the crystal's structure and ground state.", "Without a U, the gap in r²SCAN of a compound with moments on an open d shell can be several times too narrow."]}, "run_times": {"this_property": ["Drawing of randomly displaced supercells: 1 s on 4 vCPUs (AMD EPYC).", "r²SCAN single point, 46 runs (spin-polarised): from 36 s (66 atoms, 16 k-points) to 3.9 min (110 atoms, 3×3×3 k-mesh) on 16 vCPUs, summing to 79 min.", "PBEsol+U single point, 4 runs (22 atoms, spin-polarised): from 10 s (24 k-points, light settings) to 17 s (36 k-points) on 4 vCPUs (AMD EPYC), summing to 56 s.", "PBEsol+U single point (22 atoms, 128 k-points, spin-polarised): 10 s on 16 vCPUs (AMD EPYC).", "PBEsol+U search for the lowest filling of the orbitals, 2 runs (22 atoms, 15 k-points, spin-polarised, light settings): 9 to 16 s each on 4 vCPUs (AMD EPYC).", "PBEsol+U relaxation (22 atoms, 36 k-points, spin-polarised, 7 steps): 17 s on 16 vCPUs (AMD EPYC).", "PBEsol+U single point with band energies, 4 runs (22 atoms, 128 k-points, spin-polarised): from 12 s (bands at 8 k-points) to 24 s (bands at 79 k-points) on 16 vCPUs (AMD EPYC), summing to 69 s.", "PBEsol+U DFPT permittivity and Born charges with their ground state (22 atoms, 48 k-points, 120-point k-mesh for the density and further k-points of its own for the field's response, spin-polarised): 2.1 min on 16 vCPUs (AMD EPYC).", "phono3py and FourPhonon, phonon Boltzmann transport with three-phonon scattering and randomly sampled four-phonon processes, after a fit of force constants to given forces (11 atoms, 726 three-phonon q-points): 3.6 min on 16 vCPUs (AMD EPYC).", "Together these used 23 vCPU-hours."]}}